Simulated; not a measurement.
{"formula": "Bi4CdSe7", "space_group": "P-3m1", "property": "band gap", "method": {"name": "HSE06, without phonons or spin–orbit coupling, but for the values that name the coupling", "program": "dft", "known_error": "In our tests on 56 compounds of Tl, Pb or Bi, HSE06 without spin–orbit coupling missed the measured gap by 0.5 eV on average, and was usually too wide."}, "notes": ["The change that spin–orbit coupling makes to the gap is from HSE06 made self-consistent with it.", "The gap with the coupling is the one to compare with measurement.", "In our tests on 16 gaps under 4 eV, HSE06 with the coupling was 0.2 eV narrower than measured on average, and it can be 1 eV narrower in an ionic crystal.", "The remaining notes are on the crystal's structure and ground state.", "The ground state's two gaps alone don't show whether spin–orbit coupling has inverted the bands."], "caution": "Some of these results are doubtful; see the notes after them.", "structure": {"cell": {"a": 4.131, "c": 22.703}, "sites": [["Bi", "2d", "1/3", "2/3", 0.1541], ["Bi", "2d", "1/3", "2/3", 0.4146], ["Cd", "1a", 0, 0, 0], ["Se", "1b", 0, 0, 0.5], ["Se", "2c", 0, 0, 0.2221], ["Se", "2d", "1/3", "2/3", 0.6541], ["Se", "2d", "1/3", "2/3", 0.9324]], "relaxed_in": "r²SCAN+rVV10", "starting_structure": "a calculated one, made by putting other elements into a structure from the Materials Project or the Crystallography Open Database and relaxing it with the learned potential PET-OMat"}, "values": {"band_gap_eV": 0.89, "gap_type": "direct", "valence_top_at": "Γ", "conduction_bottom_at": "Γ", "least_direct_gap_eV": 0.89, "band_gap_with_spin_orbit_eV": 0.23, "least_direct_gap_with_spin_orbit_eV": 0.23}, "ground_state": {"method": "r²SCAN+rVV10", "program": "dft", "energy_above_hull_meV_per_atom": 3, "band_gap_eV": 0.68, "band_gap_with_spin_orbit_eV": 0.1, "magnetic_order": "none"}, "notes_on_the_results": {"notes": ["In so narrow a gap the coupling may have inverted the bands, which this calculation doesn't check."]}, "run_times": {"this_property": ["HSE06 single point with band energies (12 atoms, 98 k-points, bands at 3 k-points): 1.8 min on 16 vCPUs (Intel Xeon).", "HSE06 single point with band energies (12 atoms, 27 k-points, bands at 4 k-points): 50 s on 16 vCPUs (Intel Xeon).", "HSE06+SOC single point (12 atoms, 27 k-points): 2.7 min on 16 vCPUs (Intel Xeon).", "HSE06+SOC single point with band energies, 2 runs (12 atoms, 27 k-points, bands at 3 k-points): 3.5 to 4.3 min each on 32 vCPUs (Intel Xeon).", "Together these used 5.6 vCPU-hours."]}}